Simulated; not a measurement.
{"formula": "BaCaO2", "space_group": "Pnma", "property": "point defect", "of": {"defect": "interstitial O"}, "method": {"name": "r²SCAN supercell at one k-point, searched from several starting structures in PBEsol, relaxed in VASP, given its energies by single points in our DFT code, corrected for its size, and set against HSE06's band edges", "program": "VASP 6.6.1 for the supercells' structures, with our DFT code for their energies, our DFT code for the band edges and the permittivity, and pydefect 0.10.1 for the correction", "known_error": "This sort of defect wasn't checked systematically, but donors' levels deeper than 0.1 eV were 0.4 eV from measured ones on average, and anion vacancies' 0.6 eV; formation energies were 0.5 eV off for Schottky and Frenkel pairs, nearly all in halides, and a like calculation of neutral oxygen vacancies was 0.8 eV off. All those tests but the oxygen vacancies' had VASP's energies for the supercells, and not our DFT code's. The cells weren't relaxed again in our DFT code, which would usually change the energies only slightly."}, "notes": ["Charges from 0 to −2 were calculated, in a supercell of 64 atoms whose images lie 9.7 Å apart. There, at one mean-value k-point, away from Γ, VASP relaxed nine defect structures with PBEsol, and then, with r²SCAN, the best at each charge that the defect held. A relaxation stops, often at its first step in the second functional, once it is predicted to gain under 4 meV more in the first or 8 meV in the second, and that gain is counted. One that runs out of steps may have up to 50 meV left. The size correction (after Kumagai and Oba) uses a static permittivity of 15.0 to 18.8 by axis.", "The remaining notes are on the crystal's structure and ground state.", "The gap in r²SCAN is typically 20 to 30% too narrow, by our tests."], "caution": "Some of these results are doubtful; see the notes after them.", "values": {"host_band_gap_eV": 4.27, "stable_charges": [0, -2], "further_charges_may_be_stable": true, "transition_levels": [{"charges": "0/-2", "above_valence_band_eV": 1.95, "below_conduction_band_eV": 2.32}], "formation_energy_with_fermi_level_at_valence_band_top_eV": {"0": 1.17, "-1": 3.27, "-2": 5.06}, "formation_energy_with_fermi_level_in_mid_gap_eV": 0.8, "growth_for_these_energies": {"favours_the_defect": "most", "chemical_potentials_from_elements_at_0_K_eV": {"O": -1.1}, "in_equilibrium_with": ["the phases into which the crystal would decompose, in its place", "O₂ gas at 1000 K and 1 bar"]}, "opposite_growth": {"chemical_potentials_from_elements_at_0_K_eV": {"O": -5.46}, "in_equilibrium_with": ["the phases into which the crystal would decompose, in its place", "solid BaO from the Materials Project", "solid Ba₂O from our own calculations"], "adds_to_formation_energy_eV": 4.36}}, "structure": {"cell": {"a": 6.256, "b": 3.713, "c": 12.127}, "sites": [["Ba", "4c", 0.0896, 0.25, 0.1421], ["Ca", "4c", 0.413, 0.25, 0.8926], ["O", "4c", 0.1561, 0.25, 0.752], ["O", "4c", 0.2158, 0.25, 0.4817]], "relaxed_in": "r²SCAN", "starting_structure": "a calculated one from the Materials Project"}, "ground_state": {"method": "r²SCAN", "program": "our DFT code", "energy_above_hull_meV_per_atom": 59, "magnetic_order": "none"}, "notes_on_the_results": {"notes": ["Aligned by the mean electrostatic potential, HSE06's valence-band top lies 0.72 eV below r²SCAN's, and its conduction-band bottom 0.33 eV above r²SCAN's, whose gap is 3.22 eV with the supercell's settings. Unless it is said below, a deep level stays put while those edges move, so its depth changes by that edge's shift.", "The formation energies and levels are from single points in our DFT code with r²SCAN, at the same k-point, on the structures that VASP relaxed: the perfect cell's and the defect's at charges of 0, −1 and −2. The elements' energies are our DFT code's too, as the chemical potentials are. The structures, the spins, the orbitals that decide which states count and the relaxation that follows a capture are VASP's. So are r²SCAN's own gap and band edges above.", "The level (0/−2) takes more than one electron at once (negative U), and there the charge −1 lies 0.16 eV higher.", "At a charge of −2, it has 2 Ca at 2.09 Å and 2 Ba at 2.41 Å. At a charge of 0, it has 1 O at 1.50 Å, and one O atom has moved 0.7 Å away from it.", "These energies put the crystal 59 meV per atom above its competing phases of other formulas, so it is taken as level with them, which narrows the chemical potentials' range or fixes them. From its element at 0 K, whatever else that would form, it costs 1.10 eV less.", "At a charge of 0 the defect can capture an electron from the conduction-band bottom, which frees 2.16 eV. Its luminescence isn't settled, since with the atoms held the charge of −1 didn't stay on the defect, so these numbers are only for information. The atoms then rearrange, by 24.8 amu^½ Å in mass-weighted distance, and give 2.53 eV to phonons, which is more than that, so it gives off no light. Of that relaxation, 0.22 eV is the correction for the cell's size, mostly for the ions' polarisation beyond it. The motion and its forces are only those within the cell. An atom moves by 1.5 Å or more, so that distance is too long if a like site lies nearer. By the forces that set off that motion, the phonons' mean energy is 2 meV, and so the Huang–Rhys factor is 1105. The two states' parabolas cross 0.01 eV up, which is the classical barrier to capture without light. Any error in HSE06's gap passes into these energies. This capture is at the level (0/−1), 2.10 eV above the valence-band top and 2.16 eV below the conduction-band bottom. That isn't among the levels above, since the state at a charge of −1 misses being stable by 0.16 eV where it comes nearest. In that state, with one unpaired electron and 89% of the atoms' spin on two O, it has 2 Ca at 2.11 Å, 1 O at 2.23 Å and 2 Ba at 2.56 to 2.68 Å.", "No run was made at a positive charge, since the search stops where PBEsol shows no level of the defect's own for more holes, so such a state isn't ruled out.", "O₂ is taken as no richer than at 1000 K and 1 bar, and all else is at 0 K. With the Fermi level less than 1.74 eV below the conduction-band bottom its energy is below zero, so it would form until it had pushed the Fermi level back. No growth is in equilibrium with so unstable a crystal. Its own atoms' chemical potentials are on average 0.06 eV higher than those that are used, and one element's may be many times that, which would shift the formation energies, but not the levels.", "Each charge's spin was chosen at a k-point that splits degenerate levels, and in PBEsol unless another came close there, so a higher one may be the true one. Only its likeliest places were calculated, so a lower one may have been missed. Only the nearest neighbours are listed, so longer bonds may be left out. HSE06 often makes so wide a gap too narrow, by a few tenths of an eV or, in the widest, by over 2 eV, so levels may lie further from one edge or both than is given, and one just inside the true gap may be missed. The edges' error also passes into the formation energies of charged states, and of those with a shallow or localised carrier."]}, "run_times": {"this_property": ["Our DFT code, r²SCAN single point (16 atoms, 30 k-points): 11 s on 4 vCPUs (AMD EPYC).", "Our DFT code, HSE06 single point with band energies (16 atoms, 30 k-points, bands at 1 k-point): 40 s on 16 vCPUs (AMD EPYC).", "Our DFT code, r²SCAN single point with band energies (16 atoms, 64 k-points, bands at 4 k-points): 14 s on 4 vCPUs (AMD EPYC).", "Our DFT code, r²SCAN DFPT Γ-point phonons, permittivity and Born charges with their ground state (16 atoms, 30 k-points, further k-points of its own for the field's response): 34 s on 16 vCPUs (AMD EPYC).", "pydefect, finite-size charge corrections, 8 runs: 2 to 3 s each on 4 vCPUs, summing to 20 s.", "Our DFT code, r²SCAN single point, 4 runs (1 k-point): from 17 s (64 atoms) to 74 s (65 atoms, spin-polarised, charged cell) on 4 vCPUs (Intel Xeon), summing to 2.7 min.", "Its runs, timed or not, include those on the perfect crystal, and any on an element, but not those behind its hull of competing phases."]}}